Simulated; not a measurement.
{"formula": "MgAg7", "space_group": "Fm-3m", "property": "Bader charges", "method": {"name": "r²SCAN, with Bader's analysis of the density", "program": "our DFT code", "known_error": "In our tests on over 100 crystals, our DFT code's and VASP's mean charges of an element differed by 0.01 e in the median, and by about 0.3 e at most, in perchlorates, where our DFT code's match a calculation with all the electrons."}, "notes": ["Sites are numbered by element in the order of the structure's list, and are given only where an element's atoms differ by 0.05 e or more.", "A Bader charge is not an oxidation state: in a salt it's usually smaller, and in an alloy it also counts how the atoms share the space.", "Our own script averages the atoms' charges, and gives any maximum of the density on a bond between two like atoms of a non-metal or metalloid to those atoms.", "Electrons between the atoms, as in an electride, count as an atom's unless the density has a maximum there."], "structure": {"cell": {"a": 8.223}, "sites": [["Mg", "4a", 0, 0, 0], ["Ag", "4b", 0.5, 0.5, 0.5], ["Ag", "24d", 0, 0.25, 0.25]], "relaxed_in": "r²SCAN", "starting_structure": "a calculated one from the Alexandria database"}, "values": {"mean_charges_e": {"Mg": 1.55, "Ag": -0.22}, "charges_of_unlike_sites_e": {"Ag1": 0.01, "Ag2": -0.26}, "mean_basin_volumes_Å3": {"Mg": 6.3, "Ag": 19.0}}, "ground_state": {"method": "r²SCAN", "program": "our DFT code", "energy_above_hull_meV_per_atom": 14, "magnetic_order": "none"}, "run_times": {"this_property": ["Our DFT code, r²SCAN single point with Bader charges (8 atoms, 9×9×9 k-mesh): 15 s on 4 vCPUs (Intel Xeon)."]}}